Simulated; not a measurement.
{"formula": "AgSO4", "space_group": "C2/c", "property": "band gap", "method": {"name": "HSE06, without phonons or spin–orbit coupling", "program": "dft", "known_error": "We have no test on such magnets, and in our tests on 44 magnetic insulators of 3d metals HSE06 missed the measured gap by 0.7 eV on average."}, "notes": ["The least direct gap is taken within one spin.", "Coordinates of k are in the reciprocal axes of the conventional cell.", "The remaining notes are on the crystal's structure and ground state.", "r²SCAN can choose the wrong magnetic order, or give one to a crystal that really has none."], "structure": {"cell": {"a": 13.017, "b": 13.772, "c": 9.507, "beta": 132.32}, "sites": [["Ag", "4a", 0, 0, 0], ["Ag", "4b", 0, 0.5, 0], ["Ag", "4c", 0.25, 0.25, 0], ["Ag", "4d", 0.25, 0.25, 0.5], ["S", "8f", 0.0285, 0.2356, 0.0556], ["S", "8f", 0.2294, 0.4764, 0.96], ["O", "8f", 0.0589, 0.2621, 0.9362], ["O", "8f", 0.0839, 0.1378, 0.1418], ["O", "8f", 0.0946, 0.3052, 0.2153], ["O", "8f", 0.1243, 0.2415, 0.5734], ["O", "8f", 0.133, 0.4282, 0.7718], ["O", "8f", 0.155, 0.4589, 0.4906], ["O", "8f", 0.1696, 0.0402, 0.5195], ["O", "8f", 0.1962, 0.1019, 0.894]], "relaxed_in": "r²SCAN", "starting_structure": "a calculated one from the Materials Cloud three-dimensional crystals database, as copied in the data set Massive Atomic Diversity"}, "values": {"band_gap_eV": 1.9, "gap_type": "between opposite spins", "valence_top_at": "Γ", "conduction_bottom_at": "zone-boundary point k = (0.5, 0.5, 0)", "least_direct_gap_eV": 1.96, "least_direct_gap_at": "zone-boundary point k = (0.5, 0.5, 0)", "sizes_of_the_largest_moments_within_atomic_spheres_μB": {"Ag": 0.55}}, "ground_state": {"method": "r²SCAN", "program": "dft", "energy_above_hull_meV_per_atom": 0, "band_gap_eV": 0.55, "magnetic_order": "ferrimagnetic"}, "notes_on_the_results": {"notes": ["The valence top is in the spin of the negative moments, and the conduction bottom in the other.", "The remaining notes are on the crystal's structure and ground state.", "Its opposed Ag moments are equal, as in an antiferromagnet, and it counts as ferrimagnetic only because no symmetry relates their sites."]}, "run_times": {"this_property": ["HSE06 single point with band energies (48 atoms, 16 k-points, bands at 6 k-points, spin-polarised): 2.2 min on 32 vCPUs (AMD EPYC)."]}}